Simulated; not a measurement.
{"material": "amorphous Sn₈₀Ga₂₀ oxide", "nominal_atomic_percent": {"Ga": 6.9, "O": 65.52, "Sn": 27.59}, "how_its_cells_were_made": "The learned potential PET-MAD-S 1.6 cooled 6 melts of about 100 atoms (starting temperature 3200 to 3500 K) at 71 to 76 K/ps, with its pressure corrected to DFT's, to 45% of their starting temperature, and then to 300 K in a few ps. VASP, in r²SCAN+rVV10 without spin, then relaxed each glass's atoms and volume at 0 K. Springs kept the hot anions from pairing. So fast a quench leaves more disorder than a real glass has, and the composition may really crystallise or unmix.", "cell": "Number 6 of 6. One cell's values scatter about the glass's.", "atoms_in_the_cell": {"Ga": 8, "O": 68, "Sn": 28}, "structure": {"method": "A learned potential's quench, last relaxed in r²SCAN+rVV10 by our DFT code.", "cubic_cell_side_angstrom": 10.828, "positions_angstrom": {"Ga": [[2.61, 3.87, 1.01], [4.63, 8.16, 10.11], [2.97, 10.06, 7.84], [1.91, 2.54, 3.43], [8.53, 4.65, 6.74], [2.98, 10.4, 2.9], [6.2, 10.73, 1.62], [1.99, 2.63, 9.02]], "O": [[5.76, 8.43, 8.42], [7.25, 2.53, 2.82], [10.68, 10.64, 0.23], [4.64, 10.54, 7.01], [5.44, 5.1, 7.48], [6.72, 8.37, 5.52], [9.45, 8.76, 7.34], [5.47, 1.26, 4.91], [4.68, 6.64, 5.74], [1.34, 7.97, 0.16], [3.85, 9.38, 4.42], [1.83, 0.74, 3.81], [2.06, 4.53, 8.82], [9.4, 7.38, 0.32], [3.75, 6.7, 9.43], [3.37, 9.39, 9.53], [2.76, 0.89, 9.09], [8.75, 6.08, 3.17], [3.24, 6.66, 3.44], [5.66, 1.92, 1.02], [0.16, 10.27, 5.62], [8.35, 3.68, 4.93], [3.11, 5.65, 1.06], [0.99, 7.67, 5.21], [9.4, 8.33, 4.7], [0.47, 6.32, 2.65], [9.86, 4.19, 8.05], [3.93, 8.14, 1.32], [7.86, 8.9, 9.79], [5.48, 10.17, 10.72], [6.05, 7.17, 0.24], [2.71, 0.11, 0.95], [10.13, 0.98, 2.52], [0.25, 2.75, 4.47], [4.62, 0.45, 2.62], [3.06, 2.86, 5.06], [3.28, 2.9, 10.45], [6.01, 4.62, 2.12], [5.68, 1.38, 9.08], [1.0, 9.86, 8.48], [6.27, 6.85, 3.27], [1.22, 2.83, 1.67], [10.21, 5.39, 5.91], [0.25, 2.21, 9.74], [0.7, 5.15, 0.19], [7.48, 5.88, 5.73], [6.01, 4.2, 10.24], [2.6, 8.44, 6.96], [7.04, 10.62, 6.74], [9.53, 3.57, 2.02], [7.61, 3.16, 7.66], [7.77, 6.25, 8.21], [1.36, 2.83, 7.21], [2.36, 0.43, 6.48], [8.66, 2.44, 10.62], [0.67, 6.7, 8.21], [8.54, 0.4, 8.71], [3.47, 3.23, 2.57], [1.42, 9.19, 2.81], [2.31, 5.48, 6.0], [8.23, 5.13, 0.33], [6.58, 9.79, 3.3], [4.18, 3.0, 7.43], [9.26, 8.98, 2.39], [5.42, 3.98, 4.6], [8.88, 0.39, 4.6], [9.88, 1.54, 6.87], [7.87, 0.12, 0.99]], "Sn": [[9.27, 2.32, 8.66], [7.75, 6.82, 10.07], [10.48, 10.07, 3.63], [9.01, 10.56, 6.63], [5.84, 3.4, 8.51], [1.91, 6.28, 9.81], [3.05, 7.62, 5.2], [4.94, 6.4, 1.8], [0.8, 1.43, 5.88], [9.12, 2.29, 3.75], [4.2, 1.05, 10.58], [4.08, 4.62, 6.01], [6.65, 10.35, 8.81], [7.17, 3.39, 0.81], [0.54, 8.43, 7.13], [7.7, 8.19, 3.66], [9.06, 9.49, 0.44], [2.09, 7.42, 1.97], [5.68, 10.05, 5.2], [1.63, 9.94, 10.38], [10.42, 1.99, 0.81], [3.98, 1.47, 6.22], [10.35, 6.6, 4.4], [5.19, 2.4, 3.15], [7.07, 4.98, 3.96], [9.92, 5.55, 1.31], [0.82, 4.83, 7.24], [6.26, 6.97, 7.02]]}}, "density": {"method": "The volume that VASP's r²SCAN+rVV10 gave after the learned potential's quench.", "known_error": "It was 4% from the measured density (root mean square) in 45 oxide glasses and dense films.", "g_per_cm3": 6.5}, "thermal_conductivity": {"method": "Calculated by the harmonic theory of Allen and Feldman, in r²SCAN+rVV10 without spin, by our plane-wave PAW DFT code. That relaxed the cell's atoms again at its volume, to 0.003 eV/Å, and found its force constants by perturbation theory, at 500 eV and Γ. They were interpolated to 4×4×4 wavevectors, with the long-ranged forces of the Born charges. A mode's diffusivity sums its couplings to the others by the heat flux, and we gave that sum's delta function a Gaussian's standard deviation of 1.1 meV, which is four spacings of the lower half of the modes. The modes have Bose–Einstein statistics, and the structure is frozen at every temperature. Anharmonicity, the long free paths of sound waves, any electrons' heat and a film's interfaces are left out.", "known_error": "It usually reads low, and it failed its check on films. For about 55 bulk oxide glasses at room temperature, it gave a median 0.8 of the measured value, and 0.65 to 1.1 for eight in ten. About a quarter of those were measured as diffusivities, which we multiplied by our own heat capacities. For 19 oxide and nitride films the median was 0.8 too, but that range was 0.5 to 1.6, and it predicted the changes between one laboratory's films no better than assuming none. In–Zn and In–Ga–Zn oxides read 0.45 to 0.75, and no oxide of Hf or Zr could be checked. Other temperatures are nearly unchecked, and the cold values can be much lower still, as Si₃N₄'s was at 100 K.", "at_300_k_w_per_m_k": 0.87, "along_x_y_and_z_at_300_k_w_per_m_k": [0.913, 0.81, 0.887], "by_temperature_w_per_m_k": {"100 K": 0.457, "150 K": 0.619, "200 K": 0.733, "250 K": 0.814, "300 K": 0.87, "400 K": 0.94, "500 K": 0.978, "600 K": 1.0}}, "dielectric_response": {"method": "Perturbation theory in r²SCAN+rVV10 by our DFT code, on a shifted 2×2×2 mesh, with the ions' part from the harmonic modes at Γ. One soft mode can dominate that part in a cell.", "known_error": "These weren't themselves checked against measurements. In 356 oxide cells both constants were a median 2% above those of a method in VASP, whose static constant erred by about 25% against measured oxides. That one was 1.6 to 1.8 times too high for five of nine films with much La or Zr, and only 0.4 to 0.6 of the four highest measured constants, those of Nb₂O₅, SrTa₂O₆, LaLuO₃ and a bismuth borate.", "electronic_dielectric_constant": 4.36, "static_dielectric_constant": 17.0, "mean_born_charges_e": {"Ga": 3.21, "O": -2.09, "Sn": 4.15}}, "run_times": ["r²SCAN+rVV10 relaxation, perturbation theory with a field and Allen–Feldman sums in our DFT code (104 atoms): 661 s on 16 vCPUs (AMD EPYC)."]}